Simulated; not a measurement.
{"formula": "Rb2O", "space_group": "Fm-3m", "property": "relaxed structure and ground state", "method": {"name": "PBE", "program": "VASP 6.6.1", "in_general": "The crystal is relaxed with density functional theory in VASP, a plane-wave PAW code, using PBE, a GGA functional, with spin. DFT starts from a learned potential's guess (PET-MAD or PET-OMat) where that lies near the starting structure, and from the starting structure too where the guess goes far. A few collinear magnetic orders are tried wherever a moment survives, and the relaxation keeps the starting symmetry unless such an order lowers it. All this is at 0 K, for perfectly ordered crystals, without zero-point energy, spin–orbit coupling, a Hubbard U or long-range dispersion forces. VASP gives the energies, forces and stresses, and our own optimiser moves the atoms and the cell, with the stress corrected for the finite cutoff."}, "values": {"volume_Å3_per_atom": 26.99, "density_g_per_cm3": 3.83, "formation_energy_eV_per_atom": -0.895, "band_gap_eV": 1.32, "least_direct_gap_eV": 1.91, "magnetic_order": "none"}, "structure": {"cell": {"a": 6.867}, "sites": [["Rb", "8c", 0.25, 0.25, 0.25], ["O", "4a", 0, 0, 0]], "relaxed_in": "PBE", "starting_structure": "a measured one from the Crystallography Open Database", "before_relaxation": {"space_group": "Fm-3m", "cell": {"a": 6.74}, "sites": [["Rb", "8c", 0.25, 0.25, 0.25], ["O", "4a", 0, 0, 0]]}}, "measured": ["Measured at an unlisted temperature: a = 6.740 Å (Wyckoff, Crystal Structures, volume 1, 1963; COD 9009067). The relaxed volume is 5.8% larger."], "notes_on_the_results": {"notes": ["Relaxed Rb₂O: space group Fm-3m, 3 atoms in the primitive cell, 26.99 Å³ per atom, 3.83 g/cm³", "Neighbours: Rb has 4 O at 2.97 Å [RbO₄ tetrahedron]. O has 8 Rb at 2.97 Å [ORb₈ cube]. The shortest Rb–Rb distance is 3.43 Å.", "Formation energy: −0.895 eV per atom, from bcc Rb (space group Im-3m) and O₂ molecules.", "Magnetism: no moments survive from a start with parallel spins.", "Band gap (PBE): 1.32 eV, indirect, from X to Γ. The least direct gap is 1.91 eV, at Γ."]}, "run_times": {"this_calculation": ["VASP, PBE single point, 2 runs (3 atoms): 7 s (6×6×6 k-mesh) and 12 s (4×4×4 k-mesh, spin-polarised, light settings) on 16 vCPUs.", "The learned potential PET-OMat, finite-difference Hessian to precondition DFT's relaxation (3 atoms): 9 s on 4 vCPUs (Intel Xeon).", "VASP, PBE relaxation (3 atoms, 4×4×4 k-mesh, 3 steps): 18 s on 16 vCPUs (Intel Xeon).", "VASP, PBE single point with band energies (3 atoms, 5×5×5 k-mesh, bands at 64 k-points): 19 s on 16 vCPUs (AMD EPYC).", "Together these used 16 vCPU-minutes."]}}